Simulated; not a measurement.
{"formula": "Sc2Ni4ZnGe3", "space_group": "P-4m2", "property": "relaxed structure and formation energy", "method": {"name": "r²SCAN", "program": "dft", "known_error": "On magnetic metals in our tests, it missed measured formation enthalpies by 0.08 eV per atom and volumes by 2% on average. Its competing phases and elements may have used any of our builds. Put on one zero, their energies agreed within 0.13 meV per atom in nine of ten, but about one magnetic run in fifty ended in another state."}, "notes": ["A learned potential took the relaxation's first steps, and DFT finished it. No distortion of lower symmetry was looked for, except any that an order of spins or orbitals brings, so the crystal may be unstable against one.", "The hull is built from a list of measured and predicted phases of these elements, in the same method. Most of those were relaxed by a learned potential and then loosely by DFT, which in a few left the potential's cell as it was.", "In our tests the cohesive energies of 22 transition metals missed by 0.4 eV per atom on average, and a compound carries its elements' errors in proportion.", "The states at the Fermi level are averaged over about 0.1 eV.", "A label such as Ni1 counts that element's sites, in the structure's order.", "Our list of phases has no other structure of this formula, so none was compared."], "caution": "Some of these results are doubtful; see the notes after them.", "structure": {"cell": {"a": 3.842, "c": 9.927}, "sites": [["Sc", "2g", 0, 0.5, 0.2527], ["Ni", "1a", 0, 0, 0], ["Ni", "1b", 0.5, 0.5, 0], ["Ni", "2g", 0, 0.5, 0.6386], ["Zn", "1c", 0.5, 0.5, 0.5], ["Ge", "1d", 0, 0, 0.5], ["Ge", "2g", 0, 0.5, 0.8636]], "relaxed_in": "r²SCAN", "before_relaxation": {"source": "a calculated one from the Alexandria database", "space_group": "P-4m2", "cell": {"a": 3.838, "c": 10.226}, "sites": [["Sc", "2g", 0, 0.5, 0.2525], ["Ni", "1a", 0, 0, 0], ["Ni", "1b", 0.5, 0.5, 0], ["Ni", "2g", 0, 0.5, 0.6438], ["Zn", "1c", 0.5, 0.5, 0.5], ["Ge", "1d", 0, 0, 0.5], ["Ge", "2g", 0, 0.5, 0.8648]]}}, "values": {"formation_energy_eV_per_atom": -0.562, "energy_above_hull_meV_per_atom": 68, "cohesive_energy_eV_per_atom": 4.54, "band_gap_eV": 0.0, "states_at_fermi_level_per_eV_per_atom": 0.55, "unenhanced_sommerfeld_coefficient_mJ_per_K2_per_mol_of_atoms": 1.3, "density_g_per_cm3": 6.89, "volume_Å3_per_atom": 14.65, "magnetic_order": "antiferromagnetic", "kind_of_order_is_decided_in_this_method": false, "net_moment_μB_per_formula_unit": 0.0, "dimensions_of_bonding": 3, "is_polar": false, "nearest_neighbours_Å": {"Ni–Ge": 2.23, "Ni–Zn": 2.36, "Sc–Ni": 2.92}, "neighbours": {"Sc": "8 Ni (4 at 2.92 and 4 at 3.16 Å), 6 Ge (4 at 2.95 and 2 at 3.12 Å) and 2 Zn at 3.12 Å", "Ni1 and Ni2": "4 Ge at 2.35 Å, 4 Ni at 2.72 Å and 4 Sc at 3.16 Å [distorted cuboctahedron]", "Ni3": "3 Ge (1 at 2.23 and 2 at 2.36 Å), 2 Zn at 2.36 Å and 4 Sc at 2.92 Å", "Zn": "4 Ni at 2.36 Å, 4 Ge at 2.72 Å and 4 Sc at 3.12 Å [distorted cuboctahedron]", "Ge1": "4 Ni at 2.36 Å, 4 Zn at 2.72 Å and 4 Sc at 3.12 Å [distorted cuboctahedron]", "Ge2": "5 Ni (1 at 2.23 and 4 at 2.35 Å) and 4 Sc at 2.95 Å"}, "shortest_distances_of_other_pairs_Å": {"Ge–Ge": 3.84, "Sc–Sc": 3.84, "Zn–Zn": 3.84}, "lowest_mixture_of_other_formulas": [{"formula": "Sc3Ni4Ge4", "space_group": "Immm", "share_of_atoms": 0.733, "formation_energy_eV_per_atom": -0.764, "structure_is_from": "the Materials Project"}, {"formula": "Ni6Zn5Ge", "space_group": "Immm", "share_of_atoms": 0.24, "formation_energy_eV_per_atom": -0.257, "structure_is_by_analogy": true}, {"formula": "NiGe", "space_group": "Pnma", "share_of_atoms": 0.027, "formation_energy_eV_per_atom": -0.263, "structure_is_from": "the Materials Project"}], "energy_above_that_mixture_meV_per_atom": 68}, "notes_on_the_results": {"notes": ["The formation energy is relative to hcp Sc (ferromagnetic in r²SCAN, unlike the real metal; the moments lower that metal by about 40 meV per Sc atom), ferromagnetic fcc Ni, hcp Zn and diamond Ge.", "The magnetic order is undecided, since the lowest states are too close to rank with confidence. DFT often gives a metal weak moments that the real one lacks, so this one's may not be real."]}, "run_times": {"relaxation_and_ground_state": ["The learned potential PET-OMat, first guess at the structure, which DFT may not use (10 atoms): 10 s on 4 vCPUs (AMD EPYC).", "r²SCAN single point, 5 runs (10 atoms): from 18 s (256 k-points, light settings) to 67 s (588 k-points, spin-polarised) on 4 vCPUs (Intel Xeon), summing to 3.1 min.", "r²SCAN single point, 9 runs (spin-polarised): from 19 s to 2.1 min (both of those: 20 atoms, 128 k-points, light settings) on 16 vCPUs, summing to 10 min.", "r²SCAN relaxation (10 atoms, 256 k-points, spin-polarised, 5 steps): 10 s on 16 vCPUs (AMD EPYC).", "r²SCAN single point with band energies (20 atoms, 324 k-points, bands at 111 k-points, spin-polarised): 54 s on 16 vCPUs (AMD EPYC).", "Together these used 3.2 vCPU-hours."]}}